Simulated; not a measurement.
{"formula": "HgSnS", "space_group": "Cmcm", "property": "relaxed structure and formation energy", "method": {"name": "r²SCAN+rVV10", "program": "our DFT code", "known_error": "On layered crystals in our tests, it missed measured formation enthalpies by 0.08 eV per atom and volumes by 1.9% on average. Its competing phases and elements may have used one too. Put on one zero, their energies agreed within 0.13 meV per atom in nine of ten, but about one magnetic run in fifty ended in another state."}, "notes": ["The values with spin–orbit coupling rest on a further run, with no atom moved. All the others leave it out. In our tests on six compounds, our DFT code and VASP differed by 0.01 eV per atom on average in the coupling's effect on the formation energy.", "The hull is built from a list of measured and predicted phases of these elements, in the same method. Most of those were relaxed by a learned potential and then loosely by DFT, which in a few left the potential's cell as it was.", "The states at the Fermi level are averaged over about 0.1 eV."], "caution": "Some of these results are doubtful; see the notes after them.", "structure": {"cell": {"a": 3.771, "b": 14.245, "c": 5.855}, "sites": [["Hg", "4a", 0, 0, 0], ["Sn", "4c", 0, 0.3249, 0.25], ["S", "4c", 0, 0.7001, 0.25]], "relaxed_in": "r²SCAN+rVV10", "before_relaxation": {"source": "a calculated one from the Alexandria database", "space_group": "Cmcm", "cell": {"a": 3.793, "b": 15.054, "c": 5.955}, "sites": [["Hg", "4a", 0, 0, 0], ["Sn", "4c", 0, 0.3211, 0.25], ["S", "4c", 0, 0.702, 0.25]]}}, "values": {"formation_energy_eV_per_atom": -0.265, "energy_above_hull_meV_per_atom": 83, "cohesive_energy_eV_per_atom": 2.69, "band_gap_eV": 0.0, "states_at_fermi_level_per_eV_per_atom": 0.07, "unenhanced_sommerfeld_coefficient_mJ_per_K2_per_mol_of_atoms": 0.17, "density_g_per_cm3": 7.42, "volume_Å3_per_atom": 26.21, "magnetic_order": "none", "formation_energy_with_spin_orbit_eV_per_atom": -0.246, "band_gap_with_spin_orbit_eV": 0.0, "states_at_fermi_level_with_spin_orbit_per_eV_per_atom": 0.07, "dimensions_of_bonding": 2, "is_polar": false, "nearest_neighbours_Å": {"Sn–S": 2.59, "Hg–Hg": 2.93}, "neighbours": {"Hg": "2 Hg at 2.93 Å (180° apart) and 4 Sn at 3.45 Å", "Sn": "4 S (2 at 2.59 and 2 at 2.95 Å, the nearest two 93° apart) and 4 Hg at 3.45 Å", "S": "4 Sn (2 at 2.59 and 2 at 2.95 Å, the nearest two 93° apart)"}, "shortest_distances_of_other_pairs_Å": {"Sn–Sn": 3.77}, "lowest_mixture_of_other_formulas": [{"formula": "SnS", "space_group": "Pnma", "share_of_atoms": 0.667, "formation_energy_eV_per_atom": -0.522, "structure_is_from": "the Materials Project"}, {"formula": "Hg", "share_of_atoms": 0.333}], "energy_above_that_mixture_meV_per_atom": 83}, "notes_on_the_results": {"notes": ["A learned potential took the relaxation's first steps, and DFT finished it. Its relaxation looked for no distortion of lower symmetry, except any that an order of spins or orbitals brings. A separate calculation of its harmonic phonons, in the same method, gave an imaginary mode. That may mean that the crystal would distort at 0 K, but in a metal or a magnet it can also be only an error of that calculation. These values are for the structure as given.", "Through its 4 S, Sn shares edges with 4 Sn, and corners with 4 Sn (Sn–S–Sn 93 to 166°). That count leaves out Hg.", "The strongest bonds, judged by their lengths, form layers and chains, and the shortest contact between those is Hg–Sn at 3.45 Å.", "The formation energy is relative to solid Hg, grey Sn and orthorhombic S₈.", "Another structure of this formula, one from Alexandria in space group P2_1/m, lies 9 meV per atom above the crystal.", "No lower state came from starting with parallel spins.", "It has no gap, as the valence and conduction bands overlap, by at least 0.58 eV.", "With spin–orbit coupling it has no gap, as the valence and conduction bands overlap by at least 0.47 eV. Without it there is none, as they overlap by at least 0.58 eV. The two overlaps come from different k-points, so a change in them needn't all be the coupling's."]}, "run_times": {"relaxation_and_ground_state": ["The learned potential PET-MAD, first guess at the structure, which DFT may not use (6 atoms): 12 s on 4 vCPUs (Intel Xeon).", "Our DFT code, r²SCAN+rVV10 single point, 4 runs (6 atoms): from 9 s (200 k-points, light settings) to 13 s (200 k-points, spin-polarised, light settings) on 4 vCPUs (AMD EPYC), summing to 44 s.", "Our DFT code, r²SCAN+rVV10 relaxation, 2 runs (6 atoms): 10 s (240 k-points, 9 steps) and 23 s (648 k-points, 6 steps) on 16 vCPUs (AMD EPYC).", "Our DFT code, r²SCAN+rVV10 single point with band energies, 2 runs (6 atoms, 360 k-points): 8 s (bands at 235 k-points) and 14 s (bands at 794 k-points) on 16 vCPUs (AMD EPYC).", "Our DFT code, r²SCAN+rVV10 single point with band energies, 2 runs (6 atoms, 360 k-points): 9 s (bands at 6 k-points) and 11 s (bands at 29 k-points) on 4 vCPUs (AMD EPYC).", "Our DFT code, r²SCAN+rVV10 single point with density of states (6 atoms, 144 k-points, 1,152-point k-mesh for the density of states): 8 s on 16 vCPUs (AMD EPYC).", "Our DFT code, r²SCAN+rVV10+SOC single point with density of states (6 atoms, 144 k-points, 1,152-point k-mesh for the density of states): 16 s on 16 vCPUs (AMD EPYC).", "Our DFT code, r²SCAN+rVV10+SOC single point with band energies (6 atoms, 144 k-points, bands at 14 k-points): 11 s on 16 vCPUs (AMD EPYC).", "Together these used 29 vCPU-minutes."]}}